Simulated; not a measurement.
{"formula": "Ca3Ga4O9", "space_group": "Cmm2", "property": "band gap", "method": {"name": "HSE06, without phonons or spin–orbit coupling, but for the values that name the coupling", "program": "dft"}, "values": {"band_gap_eV": 4.43, "gap_type": "direct", "valence_top_at": "Γ", "conduction_bottom_at": "Γ", "least_direct_gap_eV": 4.43, "band_gap_with_spin_orbit_eV": 4.43}, "structure": {"cell": {"a": 14.347, "b": 16.776, "c": 5.308}, "sites": [["Ca", "2a", 0, 0, 0], ["Ca", "4d", 0.2401, 0, 0.0519], ["Ca", "4e", 0, 0.4022, 0.0957], ["Ca", "8f", 0.1295, 0.2097, 0.0382], ["Ga", "4d", 0.3878, 0, 0.612], ["Ga", "4e", 0, 0.2624, 0.5321], ["Ga", "8f", 0.1088, 0.0941, 0.5149], ["Ga", "8f", 0.2005, 0.3346, 0.565], ["O", "2b", 0, 0.5, 0.7801], ["O", "4c", 0.25, 0.25, 0.7611], ["O", "4d", 0.1021, 0, 0.343], ["O", "4d", 0.3914, 0, 0.2727], ["O", "4e", 0, 0.1543, 0.4039], ["O", "4e", 0, 0.2718, 0.8691], ["O", "8f", 0.1006, 0.3048, 0.3646], ["O", "8f", 0.1133, 0.0899, 0.8506], ["O", "8f", 0.1697, 0.4149, 0.7782], ["O", "8f", 0.207, 0.1393, 0.3413]], "relaxed_in": "r²SCAN", "starting_structure": "a measured one from the Crystallography Open Database"}, "ground_state": {"method": "r²SCAN", "program": "dft", "energy_above_hull_meV_per_atom": 0, "band_gap_eV": 3.37, "magnetic_order": "none"}, "notes_on_the_results": {"notes": ["Spin–orbit coupling doesn't change the gap in r²SCAN on this structure, and so is taken not to change HSE06's."], "on_the_method": {"known_error": "In our tests on crystals other than halides to which it gave 4 to 6 eV, HSE06 missed 14 measured band gaps by 0.4 eV on average, nearly always too narrow, and 28 edges of absorption by as much, either way."}}, "run_times": {"this_property": ["HSE06 single point with band energies (48 atoms, 12 k-points, bands at 1 k-point): 2.5 min on 32 vCPUs (AMD EPYC).", "r²SCAN+SOC single point with band energies (48 atoms, 16 k-points, with a search for the band edges): 36 min on 16 vCPUs (AMD EPYC).", "Together these used 11 vCPU-hours.", "Of these, the runs added for a study of the band edges with spin–orbit coupling used 9.5 vCPU-hours."]}}